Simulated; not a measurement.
{"formula": "Y2Fe3Sn5", "space_group": "C2/m", "property": "Mössbauer parameters", "of": {"nucleus": "119Sn"}, "method": {"name": "r²SCAN", "program": "dft", "known_error": "In our tests its isomer shifts missed 27 measured ones by 0.12 mm/s on average, and its splittings were typically a quarter off, and too large for tin(II)."}, "notes": ["The parameters are for atoms at rest. Velocities are for the γ ray of 23.87 keV. The splitting has the sign of eQVzz, for the excited level's tabulated quadrupole moment Q of −132 mb (Stone, IAEA, INDC(NDS)-0833, 2021). A site's number counts its element's sites in the structure's order.", "The hyperfine field rests on the calculated magnetic order, leaves out its orbital and dipolar parts, and isn't given as a value. At Sb in Pd₂MnSb it was 15% too large (Phys. Rev. C 13, OSTI 7362589).", "The isomer shift is against CaSnO₃ or SnO₂, from the density at the nucleus by a straight line that is fitted to the measured shifts of 27 sites. How well it ranks similar crystals hasn't been tested.", "Spin–orbit coupling is left out, which can move the gradients at and beside Sn. In our tests it moved some heavy elements' by next to nothing, and Bi's in Bi₂Se₃ by over half.", "The gradients are those of the magnetic state, whose order, uneven filling of the orbitals or slight distortion can give a site a gradient or an asymmetry that the structure's symmetry forbids.", "The remaining notes are on the crystal's structure and ground state.", "r²SCAN puts the magnetic metals Cr, Fe and Co too low in energy beside many of their compounds, so one that has been made can seem unstable, most of all where that element is among its competing phases.", "r²SCAN can give a metal moments that are too large, or that the real one lacks, and can choose the wrong order."], "values": {"sites": {"Sn1": {"isomer_shift_mm_per_s": 1.81, "quadrupole_splitting_mm_per_s": 1.65, "Vzz_1e21_V_per_m2": -19.1, "asymmetry": 0.49, "Vzz_axis": "at 41° to its shortest bond (to Fe)", "contact_hyperfine_field_T": null}, "Sn2": {"isomer_shift_mm_per_s": 1.9, "quadrupole_splitting_mm_per_s": 1.71, "Vzz_1e21_V_per_m2": -20.5, "asymmetry": 0.22, "Vzz_axis": "at 23° to its shortest bond (to Fe)", "contact_hyperfine_field_T": null}, "Sn3": {"isomer_shift_mm_per_s": 1.97, "quadrupole_splitting_mm_per_s": 1.64, "Vzz_1e21_V_per_m2": -19.2, "asymmetry": 0.43, "Vzz_axis": "at 19° to its shortest bond (to Fe)", "contact_hyperfine_field_T": null}, "Sn4": {"isomer_shift_mm_per_s": 1.83, "quadrupole_splitting_mm_per_s": -1.15, "Vzz_1e21_V_per_m2": 13.8, "asymmetry": 0.16, "Vzz_axis": "at 69° to its shortest bond (to Fe)", "contact_hyperfine_field_T": null}}, "mean_isomer_shift_mm_per_s": 1.87}, "structure": {"cell": {"a": 16.653, "b": 6.159, "c": 10.366, "beta": 127.34}, "sites": [["Y", "4i", 0.1496, 0, 0.8871], ["Y", "4i", 0.3429, 0, 0.5706], ["Fe", "4g", 0, 0.2019, 0], ["Fe", "4i", 0.1486, 0, 0.5768], ["Fe", "4i", 0.3544, 0, 0.2681], ["Sn", "4h", 0, 0.2518, 0.5], ["Sn", "4i", 0.0877, 0, 0.2872], ["Sn", "4i", 0.4278, 0, 0.1124], ["Sn", "8j", 0.2083, 0.2494, 0.2057]], "relaxed_in": "r²SCAN", "starting_structure": "a guess, made by putting other elements into a known structure and scaling its cell"}, "ground_state": {"method": "r²SCAN", "program": "dft", "energy_above_hull_meV_per_atom": 213, "magnetic_order": "antiferromagnetic"}, "notes_on_the_results": {"notes": ["At Sn1 the calculation gives a contact hyperfine field of zero.", "At Sn2 the calculation gives a contact hyperfine field of size 5.7 T.", "At Sn3 the calculation gives a contact hyperfine field of size 7.2 T.", "At Sn4 the calculation gives a contact hyperfine field of size 4.4 T.", "By Löwdin's projections, Sn1's valence shell holds 1.44 s and 2.98 p electrons, of which the p orbital along the axis of Vzz holds 1.15 electrons, and the two across it 0.91 each on average; Sn2's valence shell holds 1.43 s and 2.99 p electrons, of which the p orbital along the axis of Vzz holds 1.17 electrons, and the two across it 0.91 each on average; Sn3's valence shell holds 1.47 s and 2.98 p electrons, of which the p orbital along the axis of Vzz holds 1.17 electrons, and the two across it 0.91 each on average. These counts move charge from anions to cations, so they compare only between sites with like neighbours, and to about 0.03 electron. In our tests such counts followed large changes of a gradient, but not always those of about 10%. In a few test crystals an s electron was worth about +3.6 mm/s of shift, and a p electron −0.4.", "The remaining notes are on the crystal's structure and ground state.", "The crystal's relaxation began in space group Ibam with 20 atoms in the primitive cell, and didn't keep that symmetry."]}, "run_times": {"this_property": ["r²SCAN single point with electric field gradients, 2 runs (40 atoms, spin-polarised): 4.2 min (120 k-points) and 7.9 min (80 k-points) on 16 vCPUs.", "r²SCAN single point (40 atoms, 128 k-points, spin-polarised): 19 min on 16 vCPUs (Intel Xeon).", "Together these used 8.2 vCPU-hours."]}}